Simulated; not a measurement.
{"material": "amorphous Al₀.₇La₀.₃O₁.₅ on 4H-SiC", "family": "amorphous insulators on GaN and silicon carbide", "design": {"channel": "4H-SiC", "host": "Al", "guest": "La", "share": 0.3, "nitrogen": 0}, "what": "one cell of amorphous Al₀.₇La₀.₃O₁.₅", "formula": "Al31La13O66", "method": "Quenched from the melt with the learned potential PET-MAD, which also gave the vibrations, and relaxed with its cell in r²SCAN (our DFT code). The gap with vibrations is from one snapshot, so its difference from the gap at rest is noisy. A gap is at Γ. It passes over one filled level for every 20 anions, and up to as many empty ones that are spread over fewer than ten atoms. Our DFT code is version 0.2.0, and VASP is version 6.6.1, in our patched build r10. PET-MAD gives forces in two ways, as the gradient of its energy and by a quicker direct prediction, which needn't agree with it. This cell was quenched with the gradient, and the glasses in the method's own check against measurements with the direct forces. The optical permittivity is from r²SCAN in VASP.", "check_against_measurements": {"summary": "Barriers for holes were compared with 18 photoemission values from three groups, mostly of simple oxides on GaN. A change of insulator within one group's values was 0.63 eV off, against 1.03 eV for predicting no change, but among the metal oxides alone it was hardly better than predicting no change. Barriers for electrons failed the same check (1.6 eV off, no better than no change), and oxynitrides, the interface's own dipole and the other properties are unchecked.", "properties": {"barrier for holes": {"bar": "missed, with an error in a change of 0.63 eV, where 0.5 was allowed and predicting no change gives 1.03", "least_change_taken_as_resolved": "0.65 eV"}}, "failed": {"barrier for electrons": "an error in a change of 1.63 eV, against a bar of 0.50 and 1.60 for predicting no change"}}, "known_limit": "Against 12 measured cases on GaN and SiC, ten of this method's conduction edges were within about 0.8 eV, as often high as low. MgO's was about 3 eV too low, and that of an oxide of Al and Ti 1.5 eV too high. So a change in the barrier for electrons between insulators was no better than predicting none.", "caveats": ["By our own rule, a cell is partly crystallised if its cations' strongest Bragg peak is over half a perfect crystal's. Glassy ones have 0.15 to 0.4 of it, and some lie between.", "The hybrid's gaps of these glasses can miss those of real films by about 2 eV either way. Silica's is 9.9 eV against a measured 8.9 (Afanas'ev and Stesmans, 2000), and MgO's barriers on GaN are 2.3 eV for holes and 0.1 for electrons, against a measured 1.2 and 2.8 (Supardan and colleagues, 2019)."], "quench_ps": 13.8, "partly_crystallised": false, "density_g_cm3": 3.998, "optical_permittivity_zz": 2.99, "gap_ev": {"r2scan": 4.226, "hse06": 5.272, "dielectric_dependent_pbe0": 6.79, "dielectric_dependent_pbe0_with_vibrations": 6.673}, "cations": {"Al": {"anions_around": 4.032, "median_bond_angstrom": 1.761}, "La": {"anions_around": 6.923, "median_bond_angstrom": 2.527}}, "largest_force_left_ev_angstrom": 0.04, "structure_from_learned_potential": {"lattice_angstrom": [[11.529, 0.0, 0.0], [0.0, 11.529, 0.0], [0.0, 0.0, 11.529]], "sites_fractional": [["La", 0.0228, 0.9349, 0.004], ["O", 0.731, 0.1072, 0.9384], ["O", 0.9188, 0.4793, 0.3612], ["Al", 0.6574, 0.8059, 0.8093], ["Al", 0.9211, 0.7644, 0.7271], ["La", 0.4066, 0.9046, 0.8891], ["O", 0.9347, 0.617, 0.6931], ["Al", 0.1379, 0.7254, 0.1524], ["Al", 0.0029, 0.8573, 0.3496], ["O", 0.9064, 0.2606, 0.77], ["Al", 0.7433, 0.4966, 0.0627], ["O", 0.1146, 0.9135, 0.4321], ["La", 0.8784, 0.2485, 0.9907], ["Al", 0.708, 0.9755, 0.0145], ["Al", 0.2883, 0.2909, 0.7864], ["Al", 0.3398, 0.5727, 0.7681], ["O", 0.6164, 0.2483, 0.3322], ["La", 0.8159, 0.9813, 0.5768], ["Al", 0.4295, 0.8992, 0.4591], ["O", 0.5276, 0.7844, 0.4973], ["O", 0.2137, 0.4116, 0.1135], ["O", 0.6123, 0.8992, 0.9226], ["O", 0.4566, 0.5415, 0.8611], ["Al", 0.1731, 0.0479, 0.3972], ["O", 0.0704, 0.591, 0.1818], ["O", 0.2728, 0.7197, 0.2238], ["Al", 0.0233, 0.5893, 0.3311], ["O", 0.4254, 0.7077, 0.0125], ["O", 0.3757, 0.2148, 0.6832], ["O", 0.549, 0.2898, 0.0627], ["O", 0.667, 0.9777, 0.1604], ["O", 0.8567, 0.2252, 0.2999], ["O", 0.3742, 0.1388, 0.1061], ["La", 0.1728, 0.2226, 0.0794], ["La", 0.1665, 0.8254, 0.6194], ["Al", 0.9562, 0.1077, 0.2805], ["O", 0.6614, 0.0471, 0.6869], ["O", 0.0084, 0.0948, 0.8985], ["O", 0.6689, 0.6722, 0.8806], ["O", 0.4658, 0.3742, 0.4927], ["Al", 0.0228, 0.157, 0.7646], ["O", 0.7436, 0.383, 0.1737], ["O", 0.2627, 0.4396, 0.7448], ["O", 0.6258, 0.5716, 0.4018], ["La", 0.4003, 0.4581, 0.07], ["Al", 0.6377, 0.122, 0.8168], ["O", 0.8241, 0.6022, 0.126], ["O", 0.7972, 0.4309, 0.9348], ["La", 0.809, 0.585, 0.5237], ["O", 0.6574, 0.2645, 0.7468], ["Al", 0.8778, 0.3774, 0.2557], ["O", 0.343, 0.2885, 0.9301], ["O", 0.2503, 0.0541, 0.2732], ["Al", 0.5029, 0.4787, 0.385], ["O", 0.0399, 0.8327, 0.2], ["O", 0.5147, 0.7942, 0.7452], ["Al", 0.3099, 0.0808, 0.6423], ["O", 0.8367, 0.8927, 0.0225], ["O", 0.1697, 0.7763, 0.0144], ["O", 0.0035, 0.1102, 0.1372], ["O", 0.6923, 0.8188, 0.3461], ["O", 0.2687, 0.9655, 0.7328], ["O", 0.5964, 0.5299, 0.042], ["Al", 0.4017, 0.7682, 0.1495], ["O", 0.2122, 0.1173, 0.5298], ["O", 0.3774, 0.5651, 0.3924], ["O", 0.3826, 0.9102, 0.103], ["O", 0.6464, 0.6186, 0.6404], ["O", 0.2398, 0.6856, 0.7909], ["Al", 0.5422, 0.6377, 0.9518], ["Al", 0.5835, 0.7142, 0.3691], ["Al", 0.5167, 0.6968, 0.6253], ["Al", 0.2828, 0.6795, 0.3731], ["O", 0.0302, 0.7964, 0.8293], ["O", 0.0951, 0.3481, 0.5604], ["Al", 0.7395, 0.1858, 0.387], ["La", 0.276, 0.4438, 0.5284], ["O", 0.1518, 0.608, 0.4176], ["Al", 0.7931, 0.2798, 0.6679], ["O", 0.1587, 0.2199, 0.7584], ["Al", 0.1281, 0.6964, 0.8932], ["O", 0.6857, 0.0459, 0.4148], ["O", 0.7851, 0.8327, 0.7339], ["O", 0.8045, 0.4285, 0.6472], ["Al", 0.6018, 0.3245, 0.2022], ["La", 0.8125, 0.7747, 0.1857], ["O", 0.4951, 0.4244, 0.2436], ["Al", 0.0735, 0.468, 0.0664], ["O", 0.9042, 0.9737, 0.3342], ["O", 0.3932, 0.6055, 0.6301], ["La", 0.5424, 0.1925, 0.5549], ["O", 0.3087, 0.8056, 0.4577], ["O", 0.475, 0.9661, 0.3219], ["O", 0.9897, 0.1088, 0.6224], ["O", 0.0597, 0.154, 0.3843], ["Al", 0.4534, 0.1972, 0.9916], ["O", 0.9797, 0.3705, 0.1468], ["O", 0.9402, 0.7165, 0.3688], ["O", 0.5058, 0.725, 0.2439], ["Al", 0.3783, 0.0215, 0.2046], ["Al", 0.0781, 0.201, 0.534], ["Al", 0.6319, 0.9559, 0.3039], ["O", 0.078, 0.5629, 0.9402], ["O", 0.7683, 0.2149, 0.5336], ["O", 0.498, 0.103, 0.8823], ["La", 0.6617, 0.4797, 0.7886], ["O", 0.9696, 0.8405, 0.6027], ["O", 0.4205, 0.0194, 0.5513], ["O", 0.0594, 0.3425, 0.9497], ["La", 0.0228, 0.4412, 0.7686]]}, "structure_after_r2scan": {"lattice_angstrom": [[11.67, -0.049, -0.252], [-0.049, 11.641, 0.07], [-0.252, 0.07, 11.313]], "sites_fractional": [["La", 0.0216, 0.9313, 0.0048], ["O", 0.7365, 0.1085, 0.9398], ["O", 0.9211, 0.4794, 0.37], ["Al", 0.6602, 0.8018, 0.8087], ["Al", 0.9219, 0.7623, 0.7216], ["La", 0.4171, 0.9061, 0.8857], ["O", 0.9412, 0.6176, 0.6875], ["Al", 0.1352, 0.7232, 0.1573], ["Al", 0.9995, 0.8553, 0.3521], ["O", 0.9061, 0.2551, 0.7741], ["Al", 0.7377, 0.4983, 0.0711], ["O", 0.1164, 0.9116, 0.43], ["La", 0.8755, 0.2541, 0.9964], ["Al", 0.7123, 0.9771, 0.0141], ["Al", 0.2888, 0.2943, 0.7786], ["Al", 0.3363, 0.5756, 0.7643], ["O", 0.615, 0.2464, 0.3365], ["La", 0.8155, 0.9841, 0.5811], ["Al", 0.432, 0.9005, 0.4589], ["O", 0.528, 0.7842, 0.4933], ["O", 0.2122, 0.4027, 0.1168], ["O", 0.6199, 0.9016, 0.916], ["O", 0.4527, 0.541, 0.8621], ["Al", 0.1738, 0.0448, 0.393], ["O", 0.0741, 0.5872, 0.1879], ["O", 0.2732, 0.7236, 0.2266], ["Al", 0.0231, 0.5893, 0.3366], ["O", 0.4238, 0.7129, 0.0055], ["O", 0.3721, 0.2154, 0.6802], ["O", 0.5469, 0.2906, 0.065], ["O", 0.6675, 0.977, 0.1583], ["O", 0.8557, 0.2228, 0.3011], ["O", 0.3731, 0.1364, 0.101], ["La", 0.1716, 0.2139, 0.071], ["La", 0.1646, 0.8256, 0.6196], ["Al", 0.952, 0.1056, 0.2784], ["O", 0.6637, 0.0488, 0.6879], ["O", 0.0393, 0.097, 0.9053], ["O", 0.6641, 0.6711, 0.8878], ["O", 0.4693, 0.3787, 0.4959], ["Al", 0.0272, 0.1613, 0.7681], ["O", 0.7404, 0.3868, 0.1858], ["O", 0.2631, 0.4422, 0.7378], ["O", 0.6243, 0.5744, 0.3981], ["La", 0.3948, 0.4523, 0.0673], ["Al", 0.6385, 0.1233, 0.8169], ["O", 0.8252, 0.6017, 0.1309], ["O", 0.7834, 0.4296, 0.943], ["La", 0.806, 0.5836, 0.5226], ["O", 0.6567, 0.265, 0.7454], ["Al", 0.8788, 0.3772, 0.2636], ["O", 0.3438, 0.2888, 0.9263], ["O", 0.2519, 0.0532, 0.2703], ["Al", 0.5013, 0.483, 0.3859], ["O", 0.0373, 0.8275, 0.2016], ["O", 0.5173, 0.7933, 0.7413], ["Al", 0.3193, 0.0774, 0.6382], ["O", 0.8372, 0.8938, 0.0231], ["O", 0.1661, 0.7735, 0.0178], ["O", 0.9973, 0.1128, 0.1343], ["O", 0.6943, 0.818, 0.3496], ["O", 0.2775, 0.9645, 0.7311], ["O", 0.5917, 0.5318, 0.053], ["Al", 0.3951, 0.7693, 0.1443], ["O", 0.2135, 0.1109, 0.5296], ["O", 0.3787, 0.5689, 0.3886], ["O", 0.3752, 0.9108, 0.098], ["O", 0.6419, 0.6166, 0.6397], ["O", 0.2329, 0.6812, 0.7886], ["Al", 0.5385, 0.6369, 0.956], ["Al", 0.5832, 0.7166, 0.366], ["Al", 0.5143, 0.6959, 0.6225], ["Al", 0.2849, 0.6833, 0.3791], ["O", 0.0299, 0.7961, 0.8286], ["O", 0.1035, 0.3435, 0.5428], ["Al", 0.7406, 0.1842, 0.3874], ["La", 0.2738, 0.4422, 0.5193], ["O", 0.1554, 0.6129, 0.424], ["Al", 0.791, 0.2822, 0.672], ["O", 0.1513, 0.241, 0.7586], ["Al", 0.1269, 0.6946, 0.8934], ["O", 0.6908, 0.0443, 0.413], ["O", 0.7854, 0.824, 0.7315], ["O", 0.8026, 0.4298, 0.6532], ["Al", 0.6001, 0.3278, 0.2068], ["La", 0.8077, 0.7729, 0.1854], ["O", 0.4917, 0.421, 0.2461], ["Al", 0.0733, 0.4647, 0.0724], ["O", 0.9037, 0.9706, 0.3298], ["O", 0.3885, 0.611, 0.6272], ["La", 0.5435, 0.1968, 0.5487], ["O", 0.3109, 0.8097, 0.4622], ["O", 0.4779, 0.9655, 0.3198], ["O", 0.9952, 0.1095, 0.6241], ["O", 0.0614, 0.1483, 0.3802], ["Al", 0.4536, 0.1972, 0.9903], ["O", 0.9744, 0.3748, 0.1526], ["O", 0.9405, 0.7138, 0.3709], ["O", 0.5076, 0.7307, 0.2357], ["Al", 0.3763, 0.0198, 0.2017], ["Al", 0.0834, 0.1962, 0.5318], ["Al", 0.6332, 0.953, 0.3027], ["O", 0.0808, 0.5602, 0.9418], ["O", 0.7688, 0.2161, 0.5362], ["O", 0.5025, 0.1061, 0.8825], ["La", 0.6537, 0.4786, 0.7888], ["O", 0.9652, 0.8425, 0.5969], ["O", 0.4265, 0.0222, 0.5483], ["O", 0.0508, 0.3452, 0.9541], ["La", 0.0285, 0.4392, 0.7677]]}, "run_times": ["r²SCAN and HSE06 on the channel's crystal in our DFT code (8 atoms): 8 s on 16 vCPUs (Intel Xeon).", "melt and quench of the insulator on the channel with PET-MAD, 10 runs (280 atoms): 1,206 to 1,524 s each on 16 vCPUs (AMD EPYC, Intel Xeon).", "r²SCAN relaxation of the stack in our DFT code, 10 runs (376 atoms): 154 to 512 s each on 16 vCPUs (AMD EPYC, Intel Xeon).", "melt, quench and vibrations of the glass with PET-MAD, on its energy's gradient, 6 runs (110 atoms): 4,251 to 4,314 s each on 4 vCPUs (AMD EPYC).", "r²SCAN relaxation of the glass in our DFT code, 6 runs (110 atoms): 75 to 379 s each on 16 vCPUs (AMD EPYC, Intel Xeon).", "levels of the glass in our DFT code, once with HSE06 and twice with dielectric-dependent PBE0, 6 runs (110 atoms): 180 to 323 s each on 16 vCPUs (AMD EPYC)."]}